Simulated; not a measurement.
{"formula": "CeRhPb", "space_group": "P-62m", "property": "a calculation that gave no result", "of": {"calculation": "magnetocrystalline anisotropy", "settings": {"functional": "r2SCAN", "self-consistent": false}}, "method": {"name": "magnetocrystalline anisotropy, for the crystal as relaxed in r²SCAN", "program": "dft"}, "notes": ["The remaining notes are on the crystal's structure and ground state.", "r²SCAN leaves the 4f electron of trivalent Ce at the Fermi level, which can make an insulator a metal. A partly filled 4f shell has several states in r²SCAN, and a calculation can end in one that is up to 0.1 eV per atom above the lowest.", "r²SCAN can give a metal moments that are too large, or that the real one lacks, and can choose the wrong order."], "caution": "The crystal's structure or ground state is in some doubt; see the notes after the results.", "structure": {"cell": {"a": 7.748, "c": 3.991}, "sites": [["Ce", "3f", 0.411, 0, 0], ["Rh", "1a", 0, 0, 0], ["Rh", "2d", "1/3", "2/3", 0.5], ["Pb", "3g", 0.7417, 0, 0.5]], "relaxed_in": "r²SCAN", "starting_structure": "a calculated one from the Materials Project"}, "ground_state": {"method": "r²SCAN", "program": "dft", "energy_above_hull_meV_per_atom": 0, "magnetic_order": "antiferromagnetic", "kind_of_order_is_decided_in_this_method": false}, "notes_on_the_results": {"notes": ["The anisotropy is not settled, since the spins' response to spin–orbit coupling could not be solved.", "The remaining notes are on the crystal's structure and ground state.", "Learned potentials relaxed some other structures of this formula and put them higher, and DFT didn't calculate them, so one may still be lower.", "The magnetic order is undecided, since the lowest states are too close to rank with confidence."]}, "run_times": {"this_calculation": ["r²SCAN single point with force-theorem magnetic anisotropy, stopped by an error (18 atoms, 150 k-points, spin-polarised): 10 min on 16 vCPUs (AMD EPYC)."]}}